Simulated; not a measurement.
{"formula": "In6Ga2Sn", "space_group": "C2/m", "property": "electric field gradients and quadrupole couplings", "method": {"name": "r²SCAN", "program": "dft", "known_error": "In our tests on 74 crystals, 83 quadrupole couplings of various elements lay typically 10% from the measured ones, and within 25% four times in five, though small ones can be far off."}, "notes": ["The gradients are for atoms at rest. Vzz is the tensor's principal value of largest size. A coupling is the size of eQVzz/h, for the isotope's tabulated quadrupole moment Q (Stone, IAEA, INDC(NDS)-0833, 2021). A site's number counts its element's sites in the structure's order.", "Spin–orbit coupling is left out, which can move the gradients at and beside In and Sn. In our tests it moved some heavy elements' by next to nothing, and Bi's in Bi₂Se₃ by over half.", "The remaining notes are on the crystal's structure and ground state.", "r²SCAN puts grey tin, the reference for Sn, about 0.1 eV per atom too far below white tin, the metal (against the real difference in Mehl et al., arXiv:2010.07168). So a metal's formation energy can be about 0.1 eV too high for each Sn atom, as our fit to measured intermetallics also finds, with a wide scatter. That changes its energy above the hull only where elemental Sn is a competing phase."], "caution": "Some of these results are doubtful; see the notes after them.", "values": {"sites": {"In1": {"Vzz_1e21_V_per_m2": -2.76, "asymmetry": 0.23, "isotope": "115In", "quadrupole_coupling_size_MHz": 51.6, "highest_NQR_line_MHz": 8.56}, "In2": {"Vzz_1e21_V_per_m2": -3.37, "asymmetry": 0.17, "isotope": "115In", "quadrupole_coupling_size_MHz": 62.9, "highest_NQR_line_MHz": 10.5}, "In3": {"Vzz_1e21_V_per_m2": -5.33, "asymmetry": 0.74, "isotope": "115In", "quadrupole_coupling_size_MHz": 99.5, "highest_NQR_line_MHz": 15.8}, "Ga": {"Vzz_1e21_V_per_m2": 2.66, "asymmetry": 0.61, "Vzz_axis": "along b", "isotope": "69Ga", "quadrupole_coupling_size_MHz": 11.0, "highest_NQR_line_MHz": 5.83}, "Sn": {"Vzz_1e21_V_per_m2": -5.11, "asymmetry": 0.83}}}, "structure": {"cell": {"a": 14.012, "b": 3.422, "c": 10.704, "beta": 117.84}, "sites": [["In", "4i", 0.0275, 0, 0.7132], ["In", "4i", 0.2552, 0, 0.1237], ["In", "4i", 0.3423, 0, 0.4601], ["Ga", "4i", 0.3525, 0, 0.747], ["Sn", "2a", 0, 0, 0]], "relaxed_in": "r²SCAN", "starting_structure": "a calculated one from the Alexandria database"}, "ground_state": {"method": "r²SCAN", "program": "dft", "energy_above_hull_meV_per_atom": 79, "magnetic_order": "none"}, "notes_on_the_results": {"notes": ["By Löwdin's projections, Ga's p orbital along the axis of Vzz holds 0.56 electrons, and the two across it 0.64 each on average. These counts move charge from anions to cations, so they compare only between sites with like neighbours, and to about 0.03 electron. In our tests an imbalance of under 0.2 electron followed the gradient poorly.", "At In1, In2, In3 and Sn, a coarser mesh of k-points may change the gradient by up to a quarter, or by 0.04 × 10²¹ V/m² where it is small.", "Where the asymmetry is near 1, Vzz's sign and axis say little.", "The remaining notes are on the crystal's structure and ground state.", "Started from a learned potential's guess instead, DFT relaxes the crystal into another form, with space group C2/m and 25.09 Å³ per atom, which is 9 meV per atom lower, and which the energy above the hull doesn't count."]}, "run_times": {"this_property": ["r²SCAN single point with electric field gradients, 2 runs (9 atoms): 16 s (960 k-points) and 37 s (1,800 k-points) on 16 vCPUs (AMD EPYC).", "r²SCAN single point (9 atoms, 432 k-points): 19 s on 16 vCPUs (AMD EPYC).", "Together these used 19 vCPU-minutes."]}}